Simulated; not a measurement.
{"formula": "Ti6Pd5Au", "space_group": "Cmmm", "property": "relaxed structure and formation energy", "method": {"name": "r²SCAN", "program": "dft", "known_error": "On alloys and other crystals with few anions or none in our tests, it missed measured formation enthalpies by 0.05 eV per atom and volumes by 1.5% on average. Its competing phases and elements may have used any of our builds. Put on one zero, their energies agreed within 0.13 meV per atom in nine of ten, but about one magnetic run in fifty ended in another state."}, "notes": ["A learned potential took the relaxation's first steps, and DFT finished it. No distortion of lower symmetry was looked for, except any that an order of spins or orbitals brings, so the crystal may be unstable against one.", "The values with spin–orbit coupling rest on a further run, with no atom moved and the spins started along c. All the others leave it out.", "The hull is built from a list of measured and predicted phases of these elements, in the same method. Most of those were relaxed by a learned potential and then loosely by DFT, which in a few left the potential's cell as it was.", "In our tests the cohesive energies of 22 transition metals missed by 0.4 eV per atom on average, and a compound carries its elements' errors in proportion.", "The states at the Fermi level are averaged over about 0.1 eV.", "A label such as Ti1 counts that element's sites, in the structure's order.", "The formation energy is relative to ω-Ti (lower in r²SCAN than its usual form), fcc Pd (ferromagnetic in r²SCAN, unlike the real metal; the moments lower that metal by about 10 meV per Pd atom) and fcc Au.", "Our list of phases has no other structure of this formula, so none was compared.", "r²SCAN can give a metal moments that are too large, or that the real one lacks, and can choose the wrong order."], "structure": {"cell": {"a": 4.003, "b": 12.021, "c": 7.803}, "sites": [["Ti", "4k", 0, 0, 0.2449], ["Ti", "8n", 0, 0.3324, 0.2479], ["Pd", "2b", 0.5, 0, 0], ["Pd", "4i", 0, 0.1667, 0], ["Pd", "4j", 0, 0.1678, 0.5], ["Au", "2c", 0.5, 0, 0.5]], "relaxed_in": "r²SCAN", "before_relaxation": {"source": "a calculated one from the Alexandria database", "space_group": "Cmmm", "cell": {"a": 4.005, "b": 12.019, "c": 7.866}, "sites": [["Ti", "4k", 0, 0, 0.2442], ["Ti", "8n", 0, 0.3322, 0.2472], ["Pd", "2b", 0.5, 0, 0], ["Pd", "4i", 0, 0.1668, 0], ["Pd", "4j", 0, 0.1676, 0.5], ["Au", "2c", 0.5, 0, 0.5]]}}, "values": {"formation_energy_eV_per_atom": -0.527, "energy_above_hull_meV_per_atom": 22, "cohesive_energy_eV_per_atom": 4.86, "band_gap_eV": 0.0, "states_at_fermi_level_per_eV_per_atom": 0.79, "unenhanced_sommerfeld_coefficient_mJ_per_K2_per_mol_of_atoms": 1.87, "density_g_per_cm3": 8.99, "volume_Å3_per_atom": 15.65, "magnetic_order": "antiferromagnetic", "kind_of_order_is_decided_in_this_method": true, "net_moment_μB_per_formula_unit": 0.0, "formation_energy_with_spin_orbit_eV_per_atom": -0.535, "band_gap_with_spin_orbit_eV": 0.0, "states_at_fermi_level_with_spin_orbit_per_eV_per_atom": 0.79, "dimensions_of_bonding": 3, "is_polar": false, "nearest_neighbours_Å": {"Ti–Pd": 2.77, "Ti–Au": 2.82}, "neighbours": {"Ti1": "6 Pd (4 at 2.77 and 2 at 2.83 Å), 2 Au at 2.82 Å and 4 Ti at 2.84 Å [cuboctahedron]", "Ti2": "7 Pd (3 at 2.78, 2 at 2.79 and 2 at 2.81 Å), 4 Ti (2 at 2.82 and 2 at 2.84 Å) and 1 Au at 2.82 Å [cuboctahedron]", "Pd1": "8 Ti (4 at 2.77 and 4 at 2.79 Å) and 4 Pd at 2.83 Å [cuboctahedron]", "Pd2": "8 Ti (2 at 2.77 and 6 at 2.78 Å) and 4 Pd at 2.83 Å [cuboctahedron]", "Pd3": "8 Ti (2 at 2.79, 4 at 2.81 and 2 at 2.83 Å), 2 Pd at 2.81 Å and 2 Au at 2.84 Å [cuboctahedron]", "Au": "8 Ti at 2.82 Å and 4 Pd at 2.84 Å [cuboctahedron]"}, "lowest_mixture_of_other_formulas": [{"formula": "Ti2Pd3", "space_group": "Cmcm", "share_of_atoms": 0.648, "formation_energy_eV_per_atom": -0.616, "structure_is_from": "the Materials Project"}, {"formula": "Ti3Au", "space_group": "Pm-3n", "share_of_atoms": 0.296, "formation_energy_eV_per_atom": -0.387, "structure_is_from": "the Materials Project"}, {"formula": "Ti2Pd3Au", "space_group": "P4mm", "share_of_atoms": 0.056, "formation_energy_eV_per_atom": -0.646, "structure_is_by_analogy": true}], "energy_above_that_mixture_meV_per_atom": 22}, "run_times": {"relaxation_and_ground_state": ["The learned potential PET-MAD, first guess at the structure, which DFT may not use (12 atoms): 14 s on 4 vCPUs (AMD EPYC).", "r²SCAN single point, 10 runs (12 atoms): from 12 s (162 k-points, light settings) to 60 s (162 k-points, spin-polarised, light settings) on 4 vCPUs (Intel Xeon), summing to 5.9 min.", "r²SCAN single point, 29 runs (spin-polarised): from 6 s (12 atoms, 240 k-points, light settings) to 98 s (24 atoms, 150 k-points, light settings) on 16 vCPUs, summing to 18 min.", "r²SCAN relaxation (12 atoms, 216 k-points, spin-polarised, 6 steps): 32 s on 16 vCPUs (AMD EPYC).", "r²SCAN single point, 3 runs (24 atoms, spin-polarised, light settings): from 25 s (81 k-points) to 3.6 min (120 k-points) on 16 vCPUs, summing to 5.1 min.", "r²SCAN single point with band energies (12 atoms, 480 k-points, bands at 217 k-points, spin-polarised): 91 s on 16 vCPUs (Intel Xeon).", "r²SCAN single point with density of states (12 atoms, 96 k-points, 768-point k-mesh for the density of states, spin-polarised): 20 s on 16 vCPUs (Intel Xeon).", "r²SCAN+SOC single point with density of states (12 atoms, 96 k-points, 768-point k-mesh for the density of states): 97 s on 16 vCPUs (Intel Xeon).", "Together these used 7.7 vCPU-hours."]}}